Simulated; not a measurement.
{"formula": "ScRh3In2", "space_group": "P-3m1", "property": "Bader charges", "method": {"name": "r²SCAN, with Bader's analysis of the density", "program": "our DFT code", "known_error": "In our tests on over 100 crystals, our DFT code's and VASP's mean charges of an element differed by 0.01 e in the median, and by about 0.3 e at most, in perchlorates, where our DFT code's match a calculation with all the electrons."}, "notes": ["Sites are numbered by element in the order of the structure's list, and are given only where an element's atoms differ by 0.05 e or more.", "A Bader charge is not an oxidation state: in a salt it's usually smaller, and in an alloy it also counts how the atoms share the space.", "Our own script averages the atoms' charges, and gives any maximum of the density on a bond between two like atoms of a non-metal or metalloid to those atoms.", "Electrons between the atoms, as in an electride, count as an atom's unless the density has a maximum there."], "structure": {"cell": {"a": 4.533, "c": 5.522}, "sites": [["Sc", "1a", 0, 0, 0], ["Rh", "1b", 0, 0, 0.5], ["Rh", "2d", "1/3", "2/3", 0.1708], ["In", "2d", "1/3", "2/3", 0.6731]], "relaxed_in": "r²SCAN", "starting_structure": "a calculated one from the Alexandria database"}, "values": {"mean_charges_e": {"Sc": 1.61, "Rh": -0.9, "In": 0.54}, "charges_of_unlike_sites_e": {"Rh1": -0.84, "Rh2": -0.92}, "mean_basin_volumes_Å3": {"Sc": 9.9, "Rh": 19.2, "In": 15.5}}, "ground_state": {"method": "r²SCAN", "program": "our DFT code", "energy_above_hull_meV_per_atom": 5, "magnetic_order": "none"}, "run_times": {"this_property": ["Our DFT code, r²SCAN single point with Bader charges (6 atoms, 972 k-points): 14 s on 4 vCPUs (AMD EPYC)."]}}